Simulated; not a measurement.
{"formula": "Tl2LaAcS4", "space_group": "P2/m", "property": "spin–orbit splittings at the band edges", "method": {"name": "r²SCAN with spin–orbit coupling", "program": "dft", "known_error": "In our tests on 11 semiconductors with no atom heavier than tellurium, r²SCAN's split-off energies were typically 5% under the measured ones (in Carrier and Wei, arXiv:cond-mat/0403409), while its gaps are usually too narrow, and its spin splittings have had only one test against measurement (Sakano et al., arXiv:1205.3005)."}, "notes": ["The bands, and so the gap, were made self-consistent with spin–orbit coupling, with no atom moved.", "The crystal has an inversion, which with time reversal keeps every level twofold, so no band's spins are split.", "Coordinates of k are in the reciprocal axes of the conventional cell.", "The remaining notes are on the crystal's structure and ground state.", "The gap in r²SCAN+rVV10 is typically 20 to 30% too narrow, by our tests."], "values": {"r²SCAN_gap_without_the_coupling_eV": 2.33, "r²SCAN_gap_with_the_coupling_eV": 2.27, "valence_top_at": "zone-boundary point k = (0, 0, 0.5)", "conduction_bottom_at": "near k = (0.36, 0.36, −0.39)", "valence_spin_splitting_meV": 0, "valence_spin_splitting_coefficient_α_eV_Å": 0, "conduction_spin_splitting_meV": 0, "conduction_spin_splitting_coefficient_α_eV_Å": 0}, "structure": {"cell": {"a": 7.506, "b": 4.332, "c": 7.754, "beta": 108.81}, "sites": [["Tl", "1a", 0, 0, 0], ["Tl", "1e", 0.5, 0.5, 0], ["La", "1f", 0, 0.5, 0.5], ["Ac", "1g", 0.5, 0, 0.5], ["S", "2m", 0.2298, 0, 0.7099], ["S", "2n", 0.2551, 0.5, 0.2869]], "relaxed_in": "r²SCAN+rVV10", "starting_structure": "a calculated one from the Alexandria database"}, "ground_state": {"method": "r²SCAN+rVV10", "program": "dft", "energy_above_hull_meV_per_atom": 30, "magnetic_order": "none"}, "notes_on_the_results": {"notes": ["Without the coupling, neither edge is a threefold level that lies clear of the other bands, so no split-off energy is given."]}, "run_times": {"this_property": ["r²SCAN single point, 2 runs (8 atoms): 10 s (36 k-points) and 27 s (168 k-points) on 4 vCPUs (Intel Xeon).", "r²SCAN single point with band energies, 2 runs (8 atoms, 36 k-points): 18 s (bands at 37 k-points) and 28 s (bands at 110 k-points) on 4 vCPUs (Intel Xeon).", "r²SCAN+SOC single point with band energies (8 atoms, 36 k-points, with a search for the band edges over many further k-points): 2.0 min on 16 vCPUs (AMD EPYC).", "Together these used 37 vCPU-minutes."]}}